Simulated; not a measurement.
{"formula": "Ra4CaCu2O6(CO3)", "space_group": "Amm2", "property": "electric field gradients and quadrupole couplings", "method": {"name": "r²SCAN+U (U = 3 eV on Cu)", "program": "dft", "known_error": "In our tests on 74 crystals, none a known magnet or with a U, 83 quadrupole couplings lay typically 10% from the measured ones, but small ones can be far off, and in four salts with nearly degenerate d orbitals Fe's Mössbauer splittings were mostly 1.6 to 3 times too large."}, "notes": ["The gradients are for atoms at rest. Vzz is the tensor's principal value of largest size. A coupling is the size of eQVzz/h, for the isotope's tabulated quadrupole moment Q (Stone, IAEA, INDC(NDS)-0833, 2021). A site's number counts its element's sites in the structure's order.", "We haven't compared a gradient at Ra with measurement, so the known error doesn't cover it.", "The values leave out spin–orbit coupling.", "The remaining notes are on the crystal's structure and ground state.", "Nearly all the compounds of Ra from which the hull is built are copies of like elements' compounds, so a missing competing phase is likelier than usual.", "In our tests on oxides, the gap in r²SCAN with a U missed measured ones by 0.5 eV on average, and was about as often too wide as too narrow."], "caution": "Some of these results are doubtful; see the notes after them.", "structure": {"cell": {"a": 8.319, "b": 8.179, "c": 8.406}, "sites": [["Ra", "8f", 0.2372, 0.2471, 0], ["Ca", "2a", 0, 0, 0.2545], ["Cu", "2a", 0, 0, 0.7507], ["Cu", "2b", 0.5, 0, 0.2645], ["C", "2b", 0.5, 0, 0.7803], ["O", "2a", 0, 0, 0.53], ["O", "2a", 0, 0, 0.9736], ["O", "2b", 0.5, 0, 0.9343], ["O", "4c", 0.2812, 0, 0.2621], ["O", "4c", 0.3647, 0, 0.706], ["O", "4d", 0, 0.2246, 0.7508]], "relaxed_in": "r²SCAN+U (U = 3 eV on Cu)", "starting_structure": "a guess, made by putting other elements into another crystal's structure, with its cell estimated from like compounds, by learned potentials and a fit to DFT's volumes"}, "values": {"sites": {"Ra": {"Vzz_1e21_V_per_m2": -18.3, "asymmetry": 0.4}, "Ca": {"Vzz_1e21_V_per_m2": 1.52, "asymmetry": 0.52, "isotope": "43Ca", "quadrupole_coupling_size_MHz": 1.5, "highest_NQR_line_MHz": 0.312}, "Cu1": {"Vzz_1e21_V_per_m2": -10.8, "asymmetry": 0.11, "Vzz_axis": "along a", "isotope": "63Cu", "quadrupole_coupling_size_MHz": 57.3, "highest_NQR_line_MHz": 28.7}, "Cu2": {"Vzz_1e21_V_per_m2": -12.7, "asymmetry": 0.35, "Vzz_axis": "along a (towards a neighbouring O)", "isotope": "63Cu", "quadrupole_coupling_size_MHz": 67.4, "highest_NQR_line_MHz": 34.4}, "C": {"Vzz_1e21_V_per_m2": 3.11, "asymmetry": 0.0}, "O1": {"Vzz_1e21_V_per_m2": 12.1, "asymmetry": 0.25, "isotope": "17O", "quadrupole_coupling_size_MHz": 7.5, "highest_NQR_line_MHz": 2.22}, "O2": {"Vzz_1e21_V_per_m2": 11.5, "asymmetry": 0.29, "isotope": "17O", "quadrupole_coupling_size_MHz": 7.13, "highest_NQR_line_MHz": 2.1}, "O3": {"Vzz_1e21_V_per_m2": -12.4, "asymmetry": 0.86, "isotope": "17O", "quadrupole_coupling_size_MHz": 7.7, "highest_NQR_line_MHz": 2.08}, "O4": {"Vzz_1e21_V_per_m2": 5.5, "asymmetry": 0.23, "isotope": "17O", "quadrupole_coupling_size_MHz": 3.4, "highest_NQR_line_MHz": 1.01}, "O5": {"Vzz_1e21_V_per_m2": -12.2, "asymmetry": 0.9, "isotope": "17O", "quadrupole_coupling_size_MHz": 7.55, "highest_NQR_line_MHz": 2.03}, "O6": {"Vzz_1e21_V_per_m2": 10.9, "asymmetry": 0.29, "isotope": "17O", "quadrupole_coupling_size_MHz": 6.76, "highest_NQR_line_MHz": 2.0}}}, "ground_state": {"method": "r²SCAN+U", "program": "dft", "energy_above_hull_meV_per_atom": 0, "magnetic_order": "none"}, "notes_on_the_results": {"notes": ["By Löwdin's projections, Cu1's d orbitals hold 9.21 electrons, and dxy + dx²−y² − (dxz + dyz)/2 − dz² is −0.66, with z along the axis of Vzz; Cu2's d orbitals hold 9.65 electrons, and dxy + dx²−y² − (dxz + dyz)/2 − dz² is +0.29, with z along the axis of Vzz. These counts move charge from anions to cations, so they compare only between sites with like neighbours, and to about 0.03 electron. A positive imbalance makes Vzz more positive, but uneven p orbitals, which aren't counted, often outweigh it.", "Where the asymmetry is near 1, Vzz's sign and axis say little."]}, "run_times": {"this_property": ["r²SCAN+U single point with electric field gradients (17 atoms, 150 k-points): 2.2 min on 4 vCPUs (Intel Xeon).", "r²SCAN+U single point (17 atoms, 150 k-points): 3.0 min on 4 vCPUs (Intel Xeon).", "Together these used 21 vCPU-minutes."]}}